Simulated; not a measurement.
{"formula": "InGaAlSb3", "space_group": "Imm2", "property": "point defect", "of": {"defect": "Al vacancy"}, "method": {"name": "r²SCAN+rVV10 supercell at one k-point, searched from several starting structures in PBEsol, corrected for its size, and set against HSE06's band edges", "program": "VASP 6.6.1, with our DFT code for the band edges and the permittivity, and pydefect 0.10.1 for the correction"}, "notes": ["Charges from +1 to −3 were calculated, in a supercell of 54 atoms whose images lie 13.3 Å apart. There, at one mean-value k-point, away from Γ, VASP relaxed 28 defect structures with PBEsol, and then, with r²SCAN+rVV10, the best at each charge that the defect held. A relaxation stops, often at its first step in the second functional, once it is predicted to gain under 4 meV more in the first or 8 meV in the second, and that gain is counted. One that runs out of steps may have up to 50 meV left. The size correction (after Kumagai and Oba) uses a static permittivity of 14.6 to 14.9 by axis.", "At a charge of −1 or above, the vacancy's holes can bond the anions around it in many ways. So further starting structures brought those anions together, or moved one towards the empty site. The most promising new structures, if any, were also relaxed in r²SCAN+rVV10, and count where it finds them clearly lower. A still lower one isn't ruled out.", "The remaining notes are on the crystal's structure and ground state.", "Without spin–orbit coupling, a narrow gap in r²SCAN+rVV10 of a compound of Sb, Te, Hg or Tl can be too wide as well as too narrow.", "With spin–orbit coupling a gap in r²SCAN+rVV10 is usually too narrow, so it needn't be nearer the real one than the gap without."], "caution": "Some of these results are doubtful; see the notes after them.", "structure": {"cell": {"a": 4.417, "b": 4.424, "c": 18.834}, "sites": [["In", "2a", 0, 0, 0], ["Ga", "2a", 0, 0, 0.3305], ["Al", "2a", 0, 0, 0.6705], ["Sb", "2b", 0, 0.5, 0.2509], ["Sb", "2b", 0, 0.5, 0.5911], ["Sb", "2b", 0, 0.5, 0.9095]], "relaxed_in": "r²SCAN+rVV10", "starting_structure": "a calculated one from the Materials Project"}, "values": {"host_band_gap_eV": 0.95, "stable_charges": null, "transition_levels": [{"charges": "0/-2", "above_valence_band_eV": null, "below_conduction_band_eV": null}, {"charges": "-2/-3", "above_valence_band_eV": 0.57, "below_conduction_band_eV": 0.38}], "formation_energy_with_fermi_level_at_valence_band_top_eV": {"0": null, "-1": 2.37, "-2": 2.68, "-3": 3.25}, "formation_energy_with_fermi_level_in_mid_gap_eV": 1.73, "growth_for_these_energies": {"favours_the_defect": "most", "chemical_potentials_from_elements_at_0_K_eV": {"Al": -0.48}, "in_equilibrium_with": ["the phases into which the crystal would decompose, in its place", "elemental Sb", "solid InAlSb₂ from Alexandria", "solid InSb from the Materials Project"]}, "opposite_growth": {"chemical_potentials_from_elements_at_0_K_eV": {"Al": -0.07}, "in_equilibrium_with": ["the phases into which the crystal would decompose, in its place", "elemental In", "solid InAlSb₂ from Alexandria", "solid AlSb from the Materials Project"], "adds_to_formation_energy_eV": 0.41}, "unpaired_electrons": {"0": 1, "-2": 1, "-3": 0}}, "ground_state": {"method": "r²SCAN+rVV10", "program": "our DFT code", "energy_above_hull_meV_per_atom": 13, "magnetic_order": "none"}, "notes_on_the_results": {"notes": ["Aligned by the mean electrostatic potential, HSE06's valence-band top lies 0.16 eV below r²SCAN+rVV10's, and its conduction-band bottom 0.17 eV above r²SCAN+rVV10's, whose gap is 0.62 eV with the supercell's settings. These values leave out spin–orbit coupling, which narrows the ground state's gap by 0.20 eV. Unless it is said below, a deep level stays put while those edges move, so its depth changes by that edge's shift.", "At a charge of −2 the hole has a wide orbital made of the band's own states, so that hole's energy is counted from the valence-band top, and moves with it from r²SCAN to HSE06.", "At a charge of −3, its 4 nearest Sb (at first 2.67 Å away) move by 0.2 to 0.5 Å inwards. At a charge of −2, with one unpaired electron and 43% of the atoms' spin on two Sb, its 4 nearest Sb (at first 2.67 Å away) move by 0.1 to 0.5 Å inwards. At a charge of +1, one Sb atom nearby moves 2.3 Å, into the empty site, and then has 3 Sb at 2.89 Å.", "These energies put the crystal 13 meV per atom above its competing phases of other formulas, which is within the functional's error, so it is taken as level with them, which narrows the chemical potentials' range or fixes them.", "The following capture's numbers are only for information, and aren't settled, since a carrier has a wide orbital, which so small a cell confines. At a charge of −3 the defect can capture a hole from the valence-band top, which frees 0.57 eV. The atoms then move, by 2.5 amu^½ Å in mass-weighted distance, and give 0.05 eV to phonons, so the emission peaks at 0.52 eV. They relax too little within the cell for the phonons' energy to be told from noise, but by a classical estimate the band is 0.12 eV wide at half its height at 300 K. As it came, that energy is 18 meV, for a Huang–Rhys factor of 2.7, which is only for information. The two states' parabolas cross 1.4 eV up, which is the classical barrier to capture without light. Any error in HSE06's gap passes into these energies.", "The charge 0 misses being stable by 0.24 eV. But its hole is taken to move with the valence-band top from r²SCAN to HSE06, which adds 0.16 eV, while those at +1 aren't, in much the same structure. So it may be stable, and its energy and levels aren't settled. Whether a charge more positive than 0 is stable isn't known, since that turns on an energy that this method can't give.", "These numbers aren't settled, and are only for information. The charges that came out stable are +1, −2 and −3. With the Fermi level at the valence-band top, the formation energy came out at 1.60 eV at a charge of +1 and 2.20 eV at 0. Counted from the valence-band top, the runs put the level (+1/−2) at 0.36 eV.", "Its structure at a charge of 0 isn't described here, and may differ by bonds that are broken or made. At a charge of +1 it has in effect become Sb on Al's site beside a vacancy of Sb. No barrier to that change was calculated, so a plain vacancy may persist, with other levels. Only the nearest neighbours are listed, so longer bonds may be left out."], "on_the_method": {"known_error": "This sort of defect wasn't checked systematically, but donors' levels deeper than 0.1 eV were 0.4 eV from measured ones on average, and anion vacancies' 0.6 eV; formation energies were 0.5 eV off for Schottky and Frenkel pairs, nearly all in halides, and a like calculation of neutral oxygen vacancies was 0.8 eV off."}}, "run_times": {"this_property": ["Our DFT code, r²SCAN single point, 2 runs (6 atoms): 11 s (48 k-points) and 31 s (200 k-points) on 4 vCPUs (AMD EPYC).", "Our DFT code, r²SCAN single point with band energies, 2 runs (6 atoms, 147 k-points): 13 s (bands at 4 k-points) and 29 s (bands at 110 k-points) on 4 vCPUs (AMD EPYC).", "Our DFT code, HSE06 single point with band energies (6 atoms, 72 k-points, bands at 2 k-points): 49 s on 16 vCPUs (AMD EPYC).", "Our DFT code, r²SCAN single point with band energies (6 atoms, 147 k-points, bands at 4 k-points): 10 s on 4 vCPUs (AMD EPYC).", "Our DFT code, r²SCAN DFPT Γ-point phonons, permittivity and Born charges with their ground state (6 atoms, 200 k-points, further k-points of its own for the field's response): 73 s on 16 vCPUs (AMD EPYC).", "pydefect, finite-size charge corrections, 32 runs: 2 to 3 s each on 4 vCPUs (AMD EPYC), summing to 69 s.", "Its runs, timed or not, include those on the perfect crystal, and any on an element, but not those behind its hull of competing phases."]}}